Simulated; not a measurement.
{"formula": "La3Rh7Zn2", "space_group": "R-3m", "property": "vacancy", "of": {"defect": "La vacancy", "site": ["La", "6c", 0, 0, 0.1392], "charge": 0}, "method": {"name": "r²SCAN supercell, relaxed in a fixed cell", "program": "dft", "known_error": "In 25 pure metals the vacancy's energy was 0.3 eV from the measured one on average and up to 1.1 eV off; no alloy or metallic compound was checked, and of magnetic compounds only two oxides, whose O vacancies were 0.3 and 0.9 eV too high."}, "notes": ["It is in a supercell of 48 atoms that repeats every 10.5 Å.", "In the compound the chemical potential of La is at most its element's, and wherever it is lower, the vacancy costs less by as much.", "An element's sites are numbered in the order in which the structure lists them."], "structure": {"cell": {"a": 5.452, "c": 25.063}, "sites": [["La", "3a", 0, 0, 0], ["La", "6c", 0, 0, 0.1392], ["Rh", "3b", 0, 0, 0.5], ["Rh", "18h", 0.1656, 0.8344, 0.2521], ["Zn", "6c", 0, 0, 0.3343]], "relaxed_in": "r²SCAN", "starting_structure": "a calculated one from the Alexandria database"}, "values": {"formation_energy_with_its_atom_put_in_its_element_eV": 2.86, "the_same_with_no_atom_moved_eV": 4.13, "element_as": "double hcp La (space group P6_3/mmc)", "change_of_net_moment_muB": 0.0}, "ground_state": {"method": "r²SCAN", "program": "dft", "energy_above_hull_meV_per_atom": 0, "magnetic_order": "none"}, "notes_on_the_results": {"notes": ["Of the sites that DFT relaxed, the cheapest is La2. The energy with no atom moved is rough, since it adds the gain by relaxing as found on the relaxation's coarser k-points.", "Relaxing moves the nearest atoms: 12 Rh by 0.06 Å outwards on average; 4 La by 0.48 to 0.94 Å inwards. The distances that shorten by 0.4 Å or more, to under 3.6 Å, are 6 La–Rh from 3.40 to 3.00 Å.", "The final run's finer k-points raised the vacancy's energy by 0.10 eV, which is included. A learned potential (PET-OMat) gave DFT its first guesses, and found no other low minimum by pushing the atoms around this vacancy. From the undistorted crystal, DFT reached the same energy. Also relaxed: La1 from a pushed guess, at the same energy (its largest move is La's 2.56 Å and its shortest new contact is La–Zn at 3.22 Å); La1 from its first guess, 0.21 eV higher (its largest move is La's 0.95 Å). Part of that comparison is only on the relaxation's coarser k-points."]}, "run_times": {"this_property": ["The learned potential PET-OMat, relaxations of a supercell with a vacancy (47 atoms, 2 defect positions): 40 s on 16 vCPUs (AMD EPYC).", "r²SCAN relaxation in a fixed cell, 6 runs (3×3×3 k-mesh): from 19 s (47 atoms, 6 steps) to 2.6 min (47 atoms, 9 steps) on 16 vCPUs, summing to 6.5 min.", "r²SCAN single point, 15 runs: from 10 s (47 atoms, 3×3×3 k-mesh) to 93 s (47 atoms, 3×3×3 k-mesh, spin-polarised) on 16 vCPUs, summing to 11 min.", "r²SCAN single point (12 atoms, 108 k-points): 16 s on 4 vCPUs (Intel Xeon).", "Together these used 4.8 vCPU-hours.", "Its runs, timed or not, include those on the perfect crystal, but not any shared ones behind its element's energy."]}}